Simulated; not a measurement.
{"series": "Ir(EtCp)(chd)* → Ir(cyclo[CH2CHCHCHCHCH])(EtCp)* + H* (EtCp is ethylcyclopentadienyl, C7H9) (chd is 1,3-cyclohexadiene, C6H8), on the clean faces of conductors", "what_changes": "the face", "about": "These values are gathered from the members' own records, and the series may have further members that aren't given here. A pair of members is compared in the methods that have both. The methods disagree on it if two put it in opposite orders, each by more than any stated margin, and it's otherwise too close to tell if one is within that margin. Signs are counted likewise. A percentage is null where the mean size is within the margin. Agreement between methods doesn't show that they're right.", "quantities": [{"quantity": "the reaction's energy, in eV", "methods_and_checks": ["Plane-wave PAW DFT. rev-vdW-DF2 made the structures and vibrations, from starts that learned potentials proposed, and r²SCAN+rVV10, optB88-vdW and RPBE are single points on those structures. optB88-vdW is close kin to rev-vdW-DF2, so their agreement shows little, and RPBE has no dispersion, so it binds large fragments too weakly. A star marks what is adsorbed. Each fragment is alone in its cell on a clean face, where a film that grows is crowded and rough. Energies are electronic, with no zero-point energy unless they say so. Against 9 binding energies of H, O and small molecules on Ru, Rh and Ir, derived from measurements, the mean absolute error was 0.33 eV (29% of the mean size) in rev-vdW-DF2, 0.49 (43%) in r²SCAN+rVV10, 0.33 (29%) in optB88-vdW and 0.29 (25%) in RPBE. In rev-vdW-DF2, all of them were too strong. RPBE's error is mostly that of NH₃ and two alkanes, which it binds too weakly or not at all. In rev-vdW-DF2, 7 differences between them of over 0.2 eV (0.61 on average) were 25% off, and 100% had the right sign. So rev-vdW-DF2 missed our pass mark (0.2 eV and 25%, with differences under 50% off and 85% right in sign). Trends between faces are barely tested. No measured case had a halogen, a precursor or a large ligand, or was on Mo or a compound. In all 26 whole reactions that were checked against tabulated enthalpies (of metal halides, carbonyls and RuO₄), all four methods put the way from the gaseous precursor to the film too far uphill, by a mean 1.6 to 1.9 eV a molecule (47% to 57% of the mean size). Their spread doesn't show this error, and how it's shared among the steps is unknown."], "members": [{"member": "Ir(100)", "note": "Ir(EtCp)(chd)* is taken as it lands from the gas, with no full bond from its Ir to the slab. A form with one may be much lower, and may be the one in which it lands on another face. Ir(cyclo[CH2CHCHCHCHCH])(EtCp)* has a ring that lies on the slab, and holds its Ir by only one carbon, so it's well on the way to splitting.", "rev-vdW-DF2": -3.96, "r²SCAN+rVV10": -4.44, "optB88-vdW": -3.71, "RPBE": -2.41}, {"member": "Ir(111)", "note": "Ir(EtCp)(chd)* is taken as it lands from the gas, with no full bond from its Ir to the slab. A form with one may be much lower, and may be the one in which it lands on another face. Ir(cyclo[CH2CHCHCHCHCH])(EtCp)* has a ring that lies on the slab, and holds its Ir by only one carbon, so it's well on the way to splitting.", "rev-vdW-DF2": -2.67, "r²SCAN+rVV10": -2.94, "optB88-vdW": -2.51, "RPBE": -1.53}, {"member": "Ir(211)", "note": "Ir(EtCp)(chd)* has a ring that lies on the slab, and holds its Ir by only one carbon, so it's well on the way to splitting. Ir(cyclo[CH2CHCHCHCHCH])(EtCp)* has a ring that lies on the slab, and holds its Ir by only one carbon, so it's well on the way to splitting.", "rev-vdW-DF2": -1.3, "r²SCAN+rVV10": -1.5, "optB88-vdW": -1.22, "RPBE": -1.23}], "agreement": {"margin": 0.05, "all methods but RPBE": {"on_each_member's_sign": {"agree": 3, "disagree": 0}, "on_each_pair's_order": {"agree": 3, "disagree": 0}}, "all methods": {"on_each_member's_sign": {"agree": 3, "disagree": 0}, "on_each_pair's_order": {"agree": 3, "disagree": 0}}, "r²SCAN+rVV10 against rev-vdW-DF2": {"on_each_member's_sign": {"agree": 3, "disagree": 0}, "on_each_pair's_order": {"agree": 3, "disagree": 0}, "mean_difference": -0.317, "mean_absolute_difference_as_percent_of_the_mean_size": 12.0, "mean_absolute_difference_in_changes_between_members_as_percent_of_their_mean_size": 10.5}, "optB88-vdW against rev-vdW-DF2": {"on_each_member's_sign": {"agree": 3, "disagree": 0}, "on_each_pair's_order": {"agree": 3, "disagree": 0}, "mean_difference": 0.163, "mean_absolute_difference_as_percent_of_the_mean_size": 6.2, "mean_absolute_difference_in_changes_between_members_as_percent_of_their_mean_size": 6.4}, "RPBE against rev-vdW-DF2": {"on_each_member's_sign": {"agree": 3, "disagree": 0}, "on_each_pair's_order": {"agree": 3, "disagree": 0}, "mean_difference": 0.92, "mean_absolute_difference_as_percent_of_the_mean_size": 34.8, "mean_absolute_difference_in_changes_between_members_as_percent_of_their_mean_size": 55.6}}}, {"quantity": "the barrier, as the rise from the reactants to the highest of them, the top and the products, in eV", "methods_and_checks": ["Plane-wave PAW DFT. rev-vdW-DF2 made the structures and vibrations, from starts that learned potentials proposed, and r²SCAN+rVV10, optB88-vdW and RPBE are single points on those structures. optB88-vdW is close kin to rev-vdW-DF2, so their agreement shows little, and RPBE has no dispersion, so it binds large fragments too weakly. A star marks what is adsorbed. Each fragment is alone in its cell on a clean face, where a film that grows is crowded and rough. Energies are electronic, with no zero-point energy unless they say so. Against 15 barriers of small molecules on Ru, Rh, Ir and NiAl, derived from measurements (three are those of functionals that match molecular beams, one of them RPBE), the mean absolute error was 0.41 eV (46% of the mean size) in rev-vdW-DF2, 0.50 (55%) in r²SCAN+rVV10, 0.35 (39%) in optB88-vdW and 0.16 (18%) in RPBE. On average rev-vdW-DF2 put the 7 from the gas 0.56 eV (77%) too low, the 5 splittings on the surface 0.29 eV (31%) too low and the 3 recombinations 0.28 eV (22%) too high. In rev-vdW-DF2, 29 differences between them of over 0.2 eV (0.87 on average) were 58% off, and 86% had the right sign. So rev-vdW-DF2 missed our pass mark (0.2 eV and 25%, with differences under 50% off and 85% right in sign). RPBE met it. Trends between faces are barely tested. No measured case had a halogen, a precursor or a large ligand, or was on Mo or a silicide. In all 26 whole reactions that were checked against tabulated enthalpies (of metal halides, carbonyls and RuO₄), all four methods put the way from the gaseous precursor to the film too far uphill, by a mean 1.6 to 1.9 eV a molecule (47% to 57% of the mean size). Their spread doesn't show this error, and how it's shared among the steps is unknown."], "members": [{"member": "Ir(100)", "note": "Ir(EtCp)(chd)* is taken as it lands from the gas, with no full bond from its Ir to the slab. A form with one may be much lower, and may be the one in which it lands on another face. Ir(cyclo[CH2CHCHCHCHCH])(EtCp)* has a ring that lies on the slab, and holds its Ir by only one carbon, so it's well on the way to splitting.", "r²SCAN+rVV10": 0.69}, {"member": "Ir(111)", "note": "Ir(EtCp)(chd)* is taken as it lands from the gas, with no full bond from its Ir to the slab. A form with one may be much lower, and may be the one in which it lands on another face. Ir(cyclo[CH2CHCHCHCHCH])(EtCp)* has a ring that lies on the slab, and holds its Ir by only one carbon, so it's well on the way to splitting.", "rev-vdW-DF2": 0.52, "r²SCAN+rVV10": 0.67, "optB88-vdW": 0.51, "RPBE": 0.06}, {"member": "Ir(211)", "note": "The reactants are still whole on both sides of this saddle, so it only changes how they're bound. Ir(EtCp)(chd)* has a ring that lies on the slab, and holds its Ir by only one carbon, so it's well on the way to splitting. Ir(cyclo[CH2CHCHCHCHCH])(EtCp)* has a ring that lies on the slab, and holds its Ir by only one carbon, so it's well on the way to splitting.", "rev-vdW-DF2": 0.13, "r²SCAN+rVV10": 0.15, "optB88-vdW": 0.11, "RPBE": 0.12}]}]}